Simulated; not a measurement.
{"formula": "Zr3NiN", "space_group": "Cmcm", "property": "optical response and colour of a metal", "method": {"name": "r²SCAN", "program": "dft", "known_error": "In our tests on 21 metals, its reflectance near 633 nm missed the measured one by 4 percentage points in the median, but by 19 to 28 in copper, TiN and AuAl₂, and in an earlier test by 38 in VN."}, "notes": ["The spectrum is that of independent particles, without local fields or spin–orbit coupling. The free electrons' damping isn't calculated, but taken as 0.1 eV. The transitions between bands are smeared by 0.1 eV, and their lifetimes, which would smooth peaks and dips, are left out.", "A reflectance is a flat surface's at normal incidence, and the colour is that of its mirror reflection in daylight. They and ε are means over polarisations. The film is free-standing and has that mean ε, and the sunlight is AM1.5G. The sphere is far smaller than the wavelength, and a value for a range is a mean over photon energy.", "The lowest plasmon is taken as the first energy at which ε₁ rises through zero with an ε₂ under 2, or under 5 if that zero is sharp. The strongest peak of energy loss can lie far higher. Over 8 eV ε₁ often grazes zero, so the plasmon can be many eV wide, and another zero could have counted. Its energy hasn't been tested against measurement."], "structure": {"cell": {"a": 3.309, "b": 11.093, "c": 8.8}, "sites": [["Zr", "4c", 0, 0.0648, 0.25], ["Zr", "8f", 0, 0.3684, 0.0616], ["Ni", "4c", 0, 0.7511, 0.25], ["N", "4a", 0, 0, 0]], "relaxed_in": "r²SCAN", "starting_structure": "a calculated one from the Alexandria database"}, "values": {"unscreened_plasma_energy_of_free_electrons_eV": 3.3, "least_unscreened_plasma_energy_over_polarisations_eV": 2.76, "polarisation_of_plasmon_and_onset": "along a", "lowest_plasmon_eV": 16.58, "interband_onset_eV": null, "reflectance_percent": {"450 nm": 43, "550 nm": 50, "633 nm": 60, "650 nm": 58}, "permittivity_at_633_nm": {"ε1": -4.6, "ε2": 23}, "interband_ε2": {"0.5 eV": 42, "0.75 eV": 39, "1 eV": 29, "1.25 eV": 29, "1.5 eV": 28, "2 eV": 21, "3 eV": 12, "5 eV": 9.3}, "plasmonic_quality_−ε1/ε2_at_633_nm": 0.2, "colour_CIELAB": {"L*": 77, "a*": 5, "b*": 9, "C*": 10}, "sunlight_absorbed_by_an_opaque_piece_percent": 45, "daylight_through_a_10_nm_film_percent": 30, "width_of_hyperbolic_range_eV": 0.0, "absorption_of_a_small_sphere_in_water_um2_per_um3": {"400 to 700 nm": 17, "700 to 1350 nm": 4.9}, "mean_interband_ε2_from_800_to_2500_nm": 33}, "ground_state": {"method": "r²SCAN", "program": "dft", "energy_above_hull_meV_per_atom": 0, "magnetic_order": "none"}, "notes_on_the_results": {"notes": ["The free electrons' plasma energy is 3.30 eV (3.7 along a, 3.4 along b and 2.8 along c). The plasmon is given for light polarised along a, where the crystal conducts best. That polarisation's ε₁ first rises through zero at 1.14 eV, but with an ε₂ of 27 that is too damped to count as a plasmon. The lowest zero that is sharp, or has little loss, is the plasmon at 16.58 eV.", "For light polarised along a, the ε₂ of the transitions between bands is already over 1 at 0.3 eV, the lowest energy that is looked at, so no onset is given. A clear window, in which it stays under 1 just above the plasmon, is looked for only where the plasmon lies under 5 eV.", "At 633 nm, depending on the polarisation, it reflects 61% along a, 60% along b and 58% along c, a contrast of 4 points by the unrounded values.", "The absorption of a small sphere of it in water has no strong, clear peak between 0.5 and 5 eV, but rises to 50 μm² per μm³ by 5 eV. The sphere's plasmon needs ε₁ near −3.5 and a small ε₂.", "From 2.24 eV to 3.46 eV, ε₁ is negative for one polarisation and positive for another, and that is the widest of several such stretches. But to count as hyperbolic it has to be larger in size than ε₂ in both, and no such range is 0.05 eV wide. Within that stretch it comes nearest at 2.34 eV, where ε is −2.8 + 15i along a, −2.7 + 13i along b and 2.3 + 10i along c."]}, "run_times": {"this_property": ["r²SCAN single point with independent-particle optics (10 atoms, 432 k-points, 216-point k-mesh for the optics, 150 bands, k·p interpolation between the k-points): 2.1 min on 4 vCPUs (AMD EPYC)."]}}